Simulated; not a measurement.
{"series": "XPS lines: the dangling bond left at site 152 in a stack of Si₃N₄ on the polar faces of Al₀.₂₅Ga₀.₇₅N, and in stacks of the same bonding, by the channel's share of Al", "what_changes": "the channel's share of Al. The atom with the hole differs too, as each member says", "about": "These values are gathered from the members' own records, and the series may have further members that aren't given here. A pair of members is compared in the methods that have both. The methods disagree on it if two put it in opposite orders, each by more than any stated margin, and it's otherwise too close to tell if one is within that margin. Signs are counted likewise. A percentage is null where the mean size is within the margin. Agreement between methods doesn't show that they're right.", "quantities": [{"quantity": "the change that the defect makes in an atom's N 1s binding energy, in eV, with the defect in charge −1", "methods_and_checks": [{"for": ["0%: a dangling bond on N, backed by two Si and one Ga (built at H152), 1.1 Å into the amorphous Si₃N₄ from interface 1: N151, 0.0 Å from the defect's centre, with bonds to two Si and one Ga", "0%: a dangling bond on N, backed by two Si and one Ga (built at H152), 1.1 Å into the amorphous Si₃N₄ from interface 1: N185, 2.8 Å from the defect's centre, with bonds to two Si and one H"], "about": "XPS binding energies by ΔSCF in VASP 6.6.1, with plane waves to 420 eV and PAW potentials, in the screened hybrid HSE06, the meta-GGA r²SCAN and the GGA PBEsol, each self-consistent. A binding energy is the total energy with one core electron taken from one atom, less the ground state's, with the atoms held. The valence electrons relax about the hole. The hole is spherical and has no spin, and the other core electrons are frozen, so there are no multiplets, spin–orbit splittings, satellites or widths. The structures were relaxed beforehand in our DFT code's HSE06. The runs have the one k-point (¼, ¼, ¼). The electron leaves the cell, and the hole's periodic images are removed by this study's own solution of Komsa and Pasquarello's model, with the layers' calculated optical permittivities. That leaves a lone hole at its nearest interface, with the thick layer on each side going on for ever, and with any layer of under 8.5 Å between them as it is. No layer has free carriers. The defect has the lowest form that a search found near its site, from starts that were built by rule or proposed by learned potentials. It's named as it was built, and its bonds show what it became. Only a few of the added and near atoms have a hole. Most near ones were picked for a bond to an added atom or for the largest change of their potential in our DFT code, so they aren't typical. Each charge has the spin that a search for lower electronic states found in our DFT code, and keeps it with the hole. Of the charges that stayed at the defect, those given are up to three that HSE06 has lowest as the Fermi level crosses the gap of GaN, with the one at its top, and the neutral one of a bare O vacancy. None under −4 was tried, and those over +4 only for some impurities and added protons. The defect's own images are removed by that model too, with static permittivities, and its cell is lined up with the clean stack at the far atoms. Each binding energy is calculated as a difference from the same line in a gas, and put on an absolute scale by the measured N 1s at 405.56 eV in NH₃ (as given in Huang, J. Chem. Theory Comput., 20, 7990, 2024). A shift uses no measured value. The valence edge of GaN is its bulk's, at the layer's middle in the clean stack, in each functional's own bands, and a crystal's includes spin–orbit coupling. Its distance from this cell's last filled level is our DFT code's, with r²SCAN's for PBEsol. A measurement from the Fermi level is higher by that level's height over the edge. Against measurements, this study's HSE06 values (r²SCAN's at metals) were off on average by 0.32 eV (28.4%) in 55 shifts of atoms at interfaces or defects (with the right sign in 50 of the 51 of 0.3 eV or more), 0.33 eV (12.1%) in 16 shifts between layers (with the right sign in 16 of the 16 of 0.3 eV or more) and 0.42 eV (42% of a typical shift of 1 eV) in 38 lines counted from another element's or from a metal's Fermi level. Our marks are 25% with nine right signs in ten for each of the first two groups, and 0.5 eV for the third. By those, the first misses. Without GeO₂'s values, whose miss led us to change Ge's PAW file, the first group was 0.29 eV (26.6%) off, and the first misses. 49 more measured values have no calculated one. A measured peak's assignment to a bonding is itself often inferred, and some were measured on another shell, as Ga's and Ge's 3d. As a test of the frozen core, HSE06's shifts between gas molecules were set against all-electron ΔSCF in PySCF: N 1s was, on average over 5 shifts, 0.07 eV (2%) off. Each value is one atom's, in one small model, and atoms of one bonding differ by a few tenths of an eV in a glass. The core is frozen but for the hole."}, {"for": ["25%: a dangling bond on N, backed by two Si and one Ga (built at H152), 1.1 Å into the amorphous Si₃N₄ from interface 1: N151, 0.0 Å from the defect's centre, with bonds to two Si and one Ga", "25%: a dangling bond on N, backed by two Si and one Ga (built at H152), 1.1 Å into the amorphous Si₃N₄ from interface 1: N185, 2.8 Å from the defect's centre, with bonds to two Si and one H"], "about": "XPS binding energies by ΔSCF in VASP 6.6.1, with plane waves to 420 eV and PAW potentials, in the screened hybrid HSE06, the meta-GGA r²SCAN and the GGA PBEsol, each self-consistent. A binding energy is the total energy with one core electron taken from one atom, less the ground state's, with the atoms held. The valence electrons relax about the hole. The hole is spherical and has no spin, and the other core electrons are frozen, so there are no multiplets, spin–orbit splittings, satellites or widths. The structures were relaxed beforehand in our DFT code's HSE06. The runs have the one k-point (¼, ¼, ¼). The electron leaves the cell, and the hole's periodic images are removed by this study's own solution of Komsa and Pasquarello's model, with the layers' calculated optical permittivities. That leaves a lone hole at its nearest interface, with the thick layer on each side going on for ever, and with any layer of under 8.5 Å between them as it is. No layer has free carriers. The defect has the lowest form that a search found near its site, from starts that were built by rule or proposed by learned potentials. It's named as it was built, and its bonds show what it became. Only a few of the added and near atoms have a hole. Most near ones were picked for a bond to an added atom or for the largest change of their potential in our DFT code, so they aren't typical. Each charge has the spin that a search for lower electronic states found in our DFT code, and keeps it with the hole. Of the charges that stayed at the defect, those given are up to three that HSE06 has lowest as the Fermi level crosses the gap of Al₀.₂₅Ga₀.₇₅N, with the one at its top, and the neutral one of a bare O vacancy. None under −4 was tried, and those over +4 only for some impurities and added protons. The defect's own images are removed by that model too, with static permittivities, and its cell is lined up with the clean stack at the far atoms. Each binding energy is calculated as a difference from the same line in a gas, and put on an absolute scale by the measured N 1s at 405.56 eV in NH₃ (as given in Huang, J. Chem. Theory Comput., 20, 7990, 2024). A shift uses no measured value. The valence edge of Al₀.₂₅Ga₀.₇₅N is its bulk's, at the layer's middle in the clean stack, in each functional's own bands, and a crystal's includes spin–orbit coupling. Its distance from this cell's last filled level is our DFT code's, with r²SCAN's for PBEsol. A measurement from the Fermi level is higher by that level's height over the edge. Against measurements, this study's HSE06 values (r²SCAN's at metals) were off on average by 0.32 eV (28.4%) in 55 shifts of atoms at interfaces or defects (with the right sign in 50 of the 51 of 0.3 eV or more), 0.33 eV (12.1%) in 16 shifts between layers (with the right sign in 16 of the 16 of 0.3 eV or more) and 0.42 eV (42% of a typical shift of 1 eV) in 38 lines counted from another element's or from a metal's Fermi level. Our marks are 25% with nine right signs in ten for each of the first two groups, and 0.5 eV for the third. By those, the first misses. Without GeO₂'s values, whose miss led us to change Ge's PAW file, the first group was 0.29 eV (26.6%) off, and the first misses. 49 more measured values have no calculated one. A measured peak's assignment to a bonding is itself often inferred, and some were measured on another shell, as Ga's and Ge's 3d. As a test of the frozen core, HSE06's shifts between gas molecules were set against all-electron ΔSCF in PySCF: N 1s was, on average over 5 shifts, 0.07 eV (2%) off. Each value is one atom's, in one small model, and atoms of one bonding differ by a few tenths of an eV in a glass. The core is frozen but for the hole."}], "members": [{"member": "0%: a dangling bond on N, backed by two Si and one Ga (built at H152), 1.1 Å into the amorphous Si₃N₄ from interface 1: N151, 0.0 Å from the defect's centre, with bonds to two Si and one Ga", "HSE06": -2.32, "r²SCAN": -2.29, "PBEsol": -2.13}, {"member": "0%: a dangling bond on N, backed by two Si and one Ga (built at H152), 1.1 Å into the amorphous Si₃N₄ from interface 1: N185, 2.8 Å from the defect's centre, with bonds to two Si and one H", "HSE06": -0.82, "r²SCAN": -0.8, "PBEsol": -0.76}, {"member": "25%: a dangling bond on N, backed by two Si and one Ga (built at H152), 1.1 Å into the amorphous Si₃N₄ from interface 1: N151, 0.0 Å from the defect's centre, with bonds to two Si and one Ga", "HSE06": -2.33, "r²SCAN": -2.3, "PBEsol": -2.13}, {"member": "25%: a dangling bond on N, backed by two Si and one Ga (built at H152), 1.1 Å into the amorphous Si₃N₄ from interface 1: N185, 2.8 Å from the defect's centre, with bonds to two Si and one H", "HSE06": -0.81, "r²SCAN": -0.79, "PBEsol": -0.76}], "agreement": {"margin": 0.1, "all methods": {"on_each_member's_sign": {"agree": 4, "disagree": 0}, "on_each_pair's_order": {"agree": 4, "disagree": 0, "too_close_to_tell": 2}}, "r²SCAN against HSE06": {"on_each_member's_sign": {"agree": 4, "disagree": 0}, "on_each_pair's_order": {"agree": 4, "disagree": 0, "too_close_to_tell": 2}, "mean_difference": 0.025, "mean_absolute_difference_as_percent_of_the_mean_size": 1.6, "mean_absolute_difference_in_changes_between_members_as_percent_of_their_mean_size": 0.7}, "PBEsol against HSE06": {"on_each_member's_sign": {"agree": 4, "disagree": 0}, "on_each_pair's_order": {"agree": 4, "disagree": 0, "too_close_to_tell": 2}, "mean_difference": 0.125, "mean_absolute_difference_as_percent_of_the_mean_size": 8.0, "mean_absolute_difference_in_changes_between_members_as_percent_of_their_mean_size": 9.6}}}, {"quantity": "the change that the defect makes in an atom's N 1s binding energy, in eV, with the defect in charge 0", "methods_and_checks": [{"for": ["0%: a dangling bond on N, backed by two Si and one Ga (built at H152), 1.1 Å into the amorphous Si₃N₄ from interface 1: N185, 2.5 Å from the defect's centre, with bonds to two Si and one H"], "about": "XPS binding energies by ΔSCF in VASP 6.6.1, with plane waves to 420 eV and PAW potentials, in the screened hybrid HSE06, the meta-GGA r²SCAN and the GGA PBEsol, each self-consistent. A binding energy is the total energy with one core electron taken from one atom, less the ground state's, with the atoms held. The valence electrons relax about the hole. The hole is spherical and has no spin, and the other core electrons are frozen, so there are no multiplets, spin–orbit splittings, satellites or widths. The structures were relaxed beforehand in our DFT code's HSE06. The runs have the one k-point (¼, ¼, ¼). The electron leaves the cell, and the hole's periodic images are removed by this study's own solution of Komsa and Pasquarello's model, with the layers' calculated optical permittivities. That leaves a lone hole at its nearest interface, with the thick layer on each side going on for ever, and with any layer of under 8.5 Å between them as it is. No layer has free carriers. The defect has the lowest form that a search found near its site, from starts that were built by rule or proposed by learned potentials. It's named as it was built, and its bonds show what it became. Only a few of the added and near atoms have a hole. Most near ones were picked for a bond to an added atom or for the largest change of their potential in our DFT code, so they aren't typical. Each charge has the spin that a search for lower electronic states found in our DFT code, and keeps it with the hole. Of the charges that stayed at the defect, those given are up to three that HSE06 has lowest as the Fermi level crosses the gap of GaN, with the one at its top, and the neutral one of a bare O vacancy. None under −4 was tried, and those over +4 only for some impurities and added protons. The defect's own images are removed by that model too, with static permittivities, and its cell is lined up with the clean stack at the far atoms. Each binding energy is calculated as a difference from the same line in a gas, and put on an absolute scale by the measured N 1s at 405.56 eV in NH₃ (as given in Huang, J. Chem. Theory Comput., 20, 7990, 2024). A shift uses no measured value. The valence edge of GaN is its bulk's, at the layer's middle in the clean stack, in each functional's own bands, and a crystal's includes spin–orbit coupling. Its distance from this cell's last filled level is our DFT code's, with r²SCAN's for PBEsol. A measurement from the Fermi level is higher by that level's height over the edge. Against measurements, this study's HSE06 values (r²SCAN's at metals) were off on average by 0.32 eV (28.4%) in 55 shifts of atoms at interfaces or defects (with the right sign in 50 of the 51 of 0.3 eV or more), 0.33 eV (12.1%) in 16 shifts between layers (with the right sign in 16 of the 16 of 0.3 eV or more) and 0.42 eV (42% of a typical shift of 1 eV) in 38 lines counted from another element's or from a metal's Fermi level. Our marks are 25% with nine right signs in ten for each of the first two groups, and 0.5 eV for the third. By those, the first misses. Without GeO₂'s values, whose miss led us to change Ge's PAW file, the first group was 0.29 eV (26.6%) off, and the first misses. 49 more measured values have no calculated one. A measured peak's assignment to a bonding is itself often inferred, and some were measured on another shell, as Ga's and Ge's 3d. As a test of the frozen core, HSE06's shifts between gas molecules were set against all-electron ΔSCF in PySCF: N 1s was, on average over 5 shifts, 0.07 eV (2%) off. Each value is one atom's, in one small model, and atoms of one bonding differ by a few tenths of an eV in a glass. The core is frozen but for the hole."}, {"for": ["25%: a dangling bond on N, backed by two Si and one Ga (built at H152), 1.1 Å into the amorphous Si₃N₄ from interface 1: N185, 2.5 Å from the defect's centre, with bonds to two Si and one H"], "about": "XPS binding energies by ΔSCF in VASP 6.6.1, with plane waves to 420 eV and PAW potentials, in the screened hybrid HSE06, the meta-GGA r²SCAN and the GGA PBEsol, each self-consistent. A binding energy is the total energy with one core electron taken from one atom, less the ground state's, with the atoms held. The valence electrons relax about the hole. The hole is spherical and has no spin, and the other core electrons are frozen, so there are no multiplets, spin–orbit splittings, satellites or widths. The structures were relaxed beforehand in our DFT code's HSE06. The runs have the one k-point (¼, ¼, ¼). The electron leaves the cell, and the hole's periodic images are removed by this study's own solution of Komsa and Pasquarello's model, with the layers' calculated optical permittivities. That leaves a lone hole at its nearest interface, with the thick layer on each side going on for ever, and with any layer of under 8.5 Å between them as it is. No layer has free carriers. The defect has the lowest form that a search found near its site, from starts that were built by rule or proposed by learned potentials. It's named as it was built, and its bonds show what it became. Only a few of the added and near atoms have a hole. Most near ones were picked for a bond to an added atom or for the largest change of their potential in our DFT code, so they aren't typical. Each charge has the spin that a search for lower electronic states found in our DFT code, and keeps it with the hole. Of the charges that stayed at the defect, those given are up to three that HSE06 has lowest as the Fermi level crosses the gap of Al₀.₂₅Ga₀.₇₅N, with the one at its top, and the neutral one of a bare O vacancy. None under −4 was tried, and those over +4 only for some impurities and added protons. The defect's own images are removed by that model too, with static permittivities, and its cell is lined up with the clean stack at the far atoms. Each binding energy is calculated as a difference from the same line in a gas, and put on an absolute scale by the measured N 1s at 405.56 eV in NH₃ (as given in Huang, J. Chem. Theory Comput., 20, 7990, 2024). A shift uses no measured value. The valence edge of Al₀.₂₅Ga₀.₇₅N is its bulk's, at the layer's middle in the clean stack, in each functional's own bands, and a crystal's includes spin–orbit coupling. Its distance from this cell's last filled level is our DFT code's, with r²SCAN's for PBEsol. A measurement from the Fermi level is higher by that level's height over the edge. Against measurements, this study's HSE06 values (r²SCAN's at metals) were off on average by 0.32 eV (28.4%) in 55 shifts of atoms at interfaces or defects (with the right sign in 50 of the 51 of 0.3 eV or more), 0.33 eV (12.1%) in 16 shifts between layers (with the right sign in 16 of the 16 of 0.3 eV or more) and 0.42 eV (42% of a typical shift of 1 eV) in 38 lines counted from another element's or from a metal's Fermi level. Our marks are 25% with nine right signs in ten for each of the first two groups, and 0.5 eV for the third. By those, the first misses. Without GeO₂'s values, whose miss led us to change Ge's PAW file, the first group was 0.29 eV (26.6%) off, and the first misses. 49 more measured values have no calculated one. A measured peak's assignment to a bonding is itself often inferred, and some were measured on another shell, as Ga's and Ge's 3d. As a test of the frozen core, HSE06's shifts between gas molecules were set against all-electron ΔSCF in PySCF: N 1s was, on average over 5 shifts, 0.07 eV (2%) off. Each value is one atom's, in one small model, and atoms of one bonding differ by a few tenths of an eV in a glass. The core is frozen but for the hole."}], "members": [{"member": "0%: a dangling bond on N, backed by two Si and one Ga (built at H152), 1.1 Å into the amorphous Si₃N₄ from interface 1: N185, 2.5 Å from the defect's centre, with bonds to two Si and one H", "HSE06": -0.15}, {"member": "25%: a dangling bond on N, backed by two Si and one Ga (built at H152), 1.1 Å into the amorphous Si₃N₄ from interface 1: N185, 2.5 Å from the defect's centre, with bonds to two Si and one H", "HSE06": -0.15}]}, {"quantity": "the change that the defect makes in an atom's N 1s binding energy, in eV, with the defect in charge +1", "methods_and_checks": [{"for": ["0%: a dangling bond on N, backed by two Si and one Ga (built at H152), 1.4 Å into the amorphous Si₃N₄ from interface 1: N151, 0.0 Å from the defect's centre, with bonds to two Si, one Ga and one N", "0%: a dangling bond on N, backed by two Si and one Ga (built at H152), 1.4 Å into the amorphous Si₃N₄ from interface 1: N185, 1.5 Å from the defect's centre, with bonds to two Si, one H and one N"], "about": "XPS binding energies by ΔSCF in VASP 6.6.1, with plane waves to 420 eV and PAW potentials, in the screened hybrid HSE06, the meta-GGA r²SCAN and the GGA PBEsol, each self-consistent. A binding energy is the total energy with one core electron taken from one atom, less the ground state's, with the atoms held. The valence electrons relax about the hole. The hole is spherical and has no spin, and the other core electrons are frozen, so there are no multiplets, spin–orbit splittings, satellites or widths. The structures were relaxed beforehand in our DFT code's HSE06. The runs have the one k-point (¼, ¼, ¼). The electron leaves the cell, and the hole's periodic images are removed by this study's own solution of Komsa and Pasquarello's model, with the layers' calculated optical permittivities. That leaves a lone hole at its nearest interface, with the thick layer on each side going on for ever, and with any layer of under 8.5 Å between them as it is. No layer has free carriers. The defect has the lowest form that a search found near its site, from starts that were built by rule or proposed by learned potentials. It's named as it was built, and its bonds show what it became. Only a few of the added and near atoms have a hole. Most near ones were picked for a bond to an added atom or for the largest change of their potential in our DFT code, so they aren't typical. Each charge has the spin that a search for lower electronic states found in our DFT code, and keeps it with the hole. Of the charges that stayed at the defect, those given are up to three that HSE06 has lowest as the Fermi level crosses the gap of GaN, with the one at its top, and the neutral one of a bare O vacancy. None under −4 was tried, and those over +4 only for some impurities and added protons. The defect's own images are removed by that model too, with static permittivities, and its cell is lined up with the clean stack at the far atoms. Each binding energy is calculated as a difference from the same line in a gas, and put on an absolute scale by the measured N 1s at 405.56 eV in NH₃ (as given in Huang, J. Chem. Theory Comput., 20, 7990, 2024). A shift uses no measured value. The valence edge of GaN is its bulk's, at the layer's middle in the clean stack, in each functional's own bands, and a crystal's includes spin–orbit coupling. Its distance from this cell's last filled level is our DFT code's, with r²SCAN's for PBEsol. A measurement from the Fermi level is higher by that level's height over the edge. Against measurements, this study's HSE06 values (r²SCAN's at metals) were off on average by 0.32 eV (28.4%) in 55 shifts of atoms at interfaces or defects (with the right sign in 50 of the 51 of 0.3 eV or more), 0.33 eV (12.1%) in 16 shifts between layers (with the right sign in 16 of the 16 of 0.3 eV or more) and 0.42 eV (42% of a typical shift of 1 eV) in 38 lines counted from another element's or from a metal's Fermi level. Our marks are 25% with nine right signs in ten for each of the first two groups, and 0.5 eV for the third. By those, the first misses. Without GeO₂'s values, whose miss led us to change Ge's PAW file, the first group was 0.29 eV (26.6%) off, and the first misses. 49 more measured values have no calculated one. A measured peak's assignment to a bonding is itself often inferred, and some were measured on another shell, as Ga's and Ge's 3d. As a test of the frozen core, HSE06's shifts between gas molecules were set against all-electron ΔSCF in PySCF: N 1s was, on average over 5 shifts, 0.07 eV (2%) off. Each value is one atom's, in one small model, and atoms of one bonding differ by a few tenths of an eV in a glass. The core is frozen but for the hole."}, {"for": ["25%: a dangling bond on N, backed by two Si and one Ga (built at H152), 1.4 Å into the amorphous Si₃N₄ from interface 1: N151, 0.0 Å from the defect's centre, with bonds to two Si, one Ga and one N", "25%: a dangling bond on N, backed by two Si and one Ga (built at H152), 1.4 Å into the amorphous Si₃N₄ from interface 1: N185, 1.5 Å from the defect's centre, with bonds to two Si, one H and one N"], "about": "XPS binding energies by ΔSCF in VASP 6.6.1, with plane waves to 420 eV and PAW potentials, in the screened hybrid HSE06, the meta-GGA r²SCAN and the GGA PBEsol, each self-consistent. A binding energy is the total energy with one core electron taken from one atom, less the ground state's, with the atoms held. The valence electrons relax about the hole. The hole is spherical and has no spin, and the other core electrons are frozen, so there are no multiplets, spin–orbit splittings, satellites or widths. The structures were relaxed beforehand in our DFT code's HSE06. The runs have the one k-point (¼, ¼, ¼). The electron leaves the cell, and the hole's periodic images are removed by this study's own solution of Komsa and Pasquarello's model, with the layers' calculated optical permittivities. That leaves a lone hole at its nearest interface, with the thick layer on each side going on for ever, and with any layer of under 8.5 Å between them as it is. No layer has free carriers. The defect has the lowest form that a search found near its site, from starts that were built by rule or proposed by learned potentials. It's named as it was built, and its bonds show what it became. Only a few of the added and near atoms have a hole. Most near ones were picked for a bond to an added atom or for the largest change of their potential in our DFT code, so they aren't typical. Each charge has the spin that a search for lower electronic states found in our DFT code, and keeps it with the hole. Of the charges that stayed at the defect, those given are up to three that HSE06 has lowest as the Fermi level crosses the gap of Al₀.₂₅Ga₀.₇₅N, with the one at its top, and the neutral one of a bare O vacancy. None under −4 was tried, and those over +4 only for some impurities and added protons. The defect's own images are removed by that model too, with static permittivities, and its cell is lined up with the clean stack at the far atoms. Each binding energy is calculated as a difference from the same line in a gas, and put on an absolute scale by the measured N 1s at 405.56 eV in NH₃ (as given in Huang, J. Chem. Theory Comput., 20, 7990, 2024). A shift uses no measured value. The valence edge of Al₀.₂₅Ga₀.₇₅N is its bulk's, at the layer's middle in the clean stack, in each functional's own bands, and a crystal's includes spin–orbit coupling. Its distance from this cell's last filled level is our DFT code's, with r²SCAN's for PBEsol. A measurement from the Fermi level is higher by that level's height over the edge. Against measurements, this study's HSE06 values (r²SCAN's at metals) were off on average by 0.32 eV (28.4%) in 55 shifts of atoms at interfaces or defects (with the right sign in 50 of the 51 of 0.3 eV or more), 0.33 eV (12.1%) in 16 shifts between layers (with the right sign in 16 of the 16 of 0.3 eV or more) and 0.42 eV (42% of a typical shift of 1 eV) in 38 lines counted from another element's or from a metal's Fermi level. Our marks are 25% with nine right signs in ten for each of the first two groups, and 0.5 eV for the third. By those, the first misses. Without GeO₂'s values, whose miss led us to change Ge's PAW file, the first group was 0.29 eV (26.6%) off, and the first misses. 49 more measured values have no calculated one. A measured peak's assignment to a bonding is itself often inferred, and some were measured on another shell, as Ga's and Ge's 3d. As a test of the frozen core, HSE06's shifts between gas molecules were set against all-electron ΔSCF in PySCF: N 1s was, on average over 5 shifts, 0.07 eV (2%) off. Each value is one atom's, in one small model, and atoms of one bonding differ by a few tenths of an eV in a glass. The core is frozen but for the hole."}], "members": [{"member": "0%: a dangling bond on N, backed by two Si and one Ga (built at H152), 1.4 Å into the amorphous Si₃N₄ from interface 1: N151, 0.0 Å from the defect's centre, with bonds to two Si, one Ga and one N", "HSE06": 1.94, "r²SCAN": 1.82, "PBEsol": 1.77}, {"member": "0%: a dangling bond on N, backed by two Si and one Ga (built at H152), 1.4 Å into the amorphous Si₃N₄ from interface 1: N185, 1.5 Å from the defect's centre, with bonds to two Si, one H and one N", "HSE06": 3.3, "r²SCAN": 3.17, "PBEsol": 3.03}, {"member": "25%: a dangling bond on N, backed by two Si and one Ga (built at H152), 1.4 Å into the amorphous Si₃N₄ from interface 1: N151, 0.0 Å from the defect's centre, with bonds to two Si, one Ga and one N", "HSE06": 1.95, "r²SCAN": 1.85, "PBEsol": 1.79}, {"member": "25%: a dangling bond on N, backed by two Si and one Ga (built at H152), 1.4 Å into the amorphous Si₃N₄ from interface 1: N185, 1.5 Å from the defect's centre, with bonds to two Si, one H and one N", "HSE06": 3.28, "r²SCAN": 3.16, "PBEsol": 3.01}], "agreement": {"margin": 0.1, "all methods": {"on_each_member's_sign": {"agree": 4, "disagree": 0}, "on_each_pair's_order": {"agree": 4, "disagree": 0, "too_close_to_tell": 2}}, "r²SCAN against HSE06": {"on_each_member's_sign": {"agree": 4, "disagree": 0}, "on_each_pair's_order": {"agree": 4, "disagree": 0, "too_close_to_tell": 2}, "mean_difference": -0.117, "mean_absolute_difference_as_percent_of_the_mean_size": 4.5, "mean_absolute_difference_in_changes_between_members_as_percent_of_their_mean_size": 1.7}, "PBEsol against HSE06": {"on_each_member's_sign": {"agree": 4, "disagree": 0}, "on_each_pair's_order": {"agree": 4, "disagree": 0, "too_close_to_tell": 2}, "mean_difference": -0.217, "mean_absolute_difference_as_percent_of_the_mean_size": 8.3, "mean_absolute_difference_in_changes_between_members_as_percent_of_their_mean_size": 7.9}}}]}